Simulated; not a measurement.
{"material": "amorphous Mg₀.₆Al₀.₄O₀.₇₃N₀.₃₁ on GaN", "family": "amorphous insulators on GaN and silicon carbide", "design": {"channel": "GaN", "host": "Mg", "guest": "Al", "share": 0.4, "nitrogen": 0.3}, "what": "one periodic stack of amorphous Mg₀.₆Al₀.₄O₀.₇₃N₀.₃₁ and GaN(0001), with two interfaces", "formula": "Al28Ga120Mg42H18N144O57", "method": "Quenched from the melt with the learned potential PET-MAD, and partly relaxed in r²SCAN with the channel's inner planes held. The barriers use this stack's line-up, HSE06 edges for the channel, and dielectric-dependent PBE0 edges for the vibrating glass. The channel is two mirrored halves, whose backs are capped with hydrogen and face each other across a gap.", "check_against_measurements": {"summary": "Barriers for holes were compared with 18 photoemission values from three groups, mostly of simple oxides on GaN. A change of insulator within one group's values was 0.63 eV off, against 1.03 eV for predicting no change, but among the metal oxides alone it was hardly better than predicting no change. Barriers for electrons failed the same check (1.6 eV off, no better than no change), and oxynitrides, the interface's own dipole and the other properties are unchecked.", "properties": {"barrier for holes": {"bar": "missed, with an error in a change of 0.63 eV, where 0.5 was allowed and predicting no change gives 1.03", "least_change_taken_as_resolved": "0.65 eV"}}, "failed": {"barrier for electrons": "an error in a change of 1.63 eV, against a bar of 0.50 and 1.60 for predicting no change"}}, "known_limit": "Against 12 measured cases on GaN and SiC, ten of this method's conduction edges were within about 0.8 eV, as often high as low. MgO's was about 3 eV too low, and that of an oxide of Al and Ti 1.5 eV too high. So a change in the barrier for electrons between insulators was no better than predicting none.", "caveats": ["By our own rule, a cell is partly crystallised if its cations' strongest Bragg peak is over half a perfect crystal's. Glassy ones have 0.15 to 0.4 of it, and some lie between.", "The hybrid's gaps of these glasses can miss those of real films by about 2 eV either way. Silica's is 9.9 eV against a measured 8.9 (Afanas'ev and Stesmans, 2000), and MgO's barriers on GaN are 2.3 eV for holes and 0.1 for electrons, against a measured 1.2 and 2.8 (Supardan and colleagues, 2019)."], "why_null": "On GaN, this method put the conduction edge about 3 eV too low for MgO, and 1.5 eV too high for an oxide of Al and Ti, so it gives no barrier for electrons for insulators like those.", "against_photoemission": "This very pair wasn't compared. In the check's MgO on GaN, the insulator's conduction edge over the channel's valence edge is 2.91 eV below one group's measured value, and the barrier for holes is 1.12 eV above one group's measured value. Nitrogen moves the valence edge, and this design may miss by another amount.", "quench_ps": 13.8, "partly_crystallised": false, "strongest_bragg_peak_of_the_cations": 0.219, "barriers_ev": {"electrons": null, "holes": 0.536}, "r2scan_gap_at_one_k_point_ev": 1.725, "largest_force_left_ev_angstrom": 0.087, "structure_from_learned_potential": {"lattice_angstrom": [[9.567, 5.524, 0.0], [-9.567, 5.524, 0.0], [0.0, 0.0, 47.991]], "sites_fractional": [["Ga", 0.9965, 0.5003, 0.5824], ["Ga", 0.1657, 0.8358, 0.582], ["Ga", 0.0089, 0.0089, 0.5872], ["Ga", 0.1635, 0.3386, 0.5838], ["Ga", 0.3304, 0.6703, 0.5852], ["Ga", 0.3374, 0.1746, 0.5817], ["Ga", 0.5035, 0.5067, 0.5863], ["Ga", 0.6634, 0.8281, 0.5895], ["Ga", 0.5012, 0.0027, 0.5856], ["Ga", 0.6682, 0.3399, 0.5825], ["Ga", 0.8345, 0.6653, 0.5842], ["Ga", 0.8296, 0.1672, 0.5844], ["N", 0.1646, 0.6686, 0.5706], ["N", 0.3351, 0.0031, 0.5712], ["N", 0.1687, 0.172, 0.5708], ["N", 0.335, 0.5046, 0.572], ["N", 0.5017, 0.8368, 0.5727], ["N", 0.5024, 0.3413, 0.5706], ["N", 0.6684, 0.6693, 0.5715], ["N", 0.8344, 0.0002, 0.5739], ["N", 0.6645, 0.1687, 0.5713], ["N", 0.8331, 0.5011, 0.5692], ["N", 0.0007, 0.8395, 0.5712], ["N", 0.9945, 0.3325, 0.5703], ["Ga", 0.1669, 0.6667, 0.53], ["Ga", 0.3343, 0.0003, 0.5302], ["Ga", 0.1656, 0.1665, 0.5304], ["Ga", 0.3343, 0.5007, 0.5311], ["Ga", 0.5013, 0.8339, 0.5316], ["Ga", 0.5008, 0.3356, 0.5301], ["Ga", 0.6667, 0.6674, 0.5312], ["Ga", 0.8331, 0.9987, 0.5321], ["Ga", 0.6665, 0.1666, 0.5305], ["Ga", 0.8335, 0.5006, 0.5295], ["Ga", 0.9993, 0.8344, 0.5306], ["Ga", 0.999, 0.3327, 0.5301], ["N", 0.0, 0.5, 0.5172], ["N", 0.1667, 0.8333, 0.5172], ["N", 0.0, 0.0, 0.5172], ["N", 0.1667, 0.3333, 0.5172], ["N", 0.3333, 0.6667, 0.5172], ["N", 0.3333, 0.1667, 0.5172], ["N", 0.5, 0.5, 0.5172], ["N", 0.6667, 0.8333, 0.5172], ["N", 0.5, 0.0, 0.5172], ["N", 0.6667, 0.3333, 0.5172], ["N", 0.8333, 0.6667, 0.5172], ["N", 0.8333, 0.1667, 0.5172], ["Ga", 0.0, 0.5, 0.4764], ["Ga", 0.1667, 0.8333, 0.4764], ["Ga", 0.0, 0.0, 0.4764], ["Ga", 0.1667, 0.3333, 0.4764], ["Ga", 0.3333, 0.6667, 0.4764], ["Ga", 0.3333, 0.1667, 0.4764], ["Ga", 0.5, 0.5, 0.4764], ["Ga", 0.6667, 0.8333, 0.4764], ["Ga", 0.5, 0.0, 0.4764], ["Ga", 0.6667, 0.3333, 0.4764], ["Ga", 0.8333, 0.6667, 0.4764], ["Ga", 0.8333, 0.1667, 0.4764], ["N", 0.1667, 0.6667, 0.4631], ["N", 0.3333, 1.0, 0.4631], ["N", 0.1667, 0.1667, 0.4631], ["N", 0.3333, 0.5, 0.4631], ["N", 0.5, 0.8333, 0.4631], ["N", 0.5, 0.3333, 0.4631], ["N", 0.6667, 0.6667, 0.4631], ["N", 0.8333, 1.0, 0.4631], ["N", 0.6667, 0.1667, 0.4631], ["N", 0.8333, 0.5, 0.4631], ["N", 0.0, 0.8333, 0.4631], ["N", 1.0, 0.3333, 0.4631], ["Ga", 0.1667, 0.6667, 0.4223], ["Ga", 0.3333, 1.0, 0.4223], ["Ga", 0.1667, 0.1667, 0.4223], ["Ga", 0.3333, 0.5, 0.4223], ["Ga", 0.5, 0.8333, 0.4223], ["Ga", 0.5, 0.3333, 0.4223], ["Ga", 0.6667, 0.6667, 0.4223], ["Ga", 0.8333, 1.0, 0.4223], ["Ga", 0.6667, 0.1667, 0.4223], ["Ga", 0.8333, 0.5, 0.4223], ["Ga", 0.0, 0.8333, 0.4223], ["Ga", 1.0, 0.3333, 0.4223], ["N", 0.0, 0.5, 0.409], ["N", 0.1667, 0.8333, 0.409], ["N", 0.0, 0.0, 0.409], ["N", 0.1667, 0.3333, 0.409], ["N", 0.3333, 0.6667, 0.409], ["N", 0.3333, 0.1667, 0.409], ["N", 0.5, 0.5, 0.409], ["N", 0.6667, 0.8333, 0.409], ["N", 0.5, 0.0, 0.409], ["N", 0.6667, 0.3333, 0.409], ["N", 0.8333, 0.6667, 0.409], ["N", 0.8333, 0.1667, 0.409], ["Ga", 0.0, 0.5, 0.3682], ["Ga", 0.1667, 0.8333, 0.3682], ["Ga", 0.0, 0.0, 0.3682], ["Ga", 0.1667, 0.3333, 0.3682], ["Ga", 0.3333, 0.6667, 0.3682], ["Ga", 0.3333, 0.1667, 0.3682], ["Ga", 0.5, 0.5, 0.3682], ["Ga", 0.6667, 0.8333, 0.3682], ["Ga", 0.5, 0.0, 0.3682], ["Ga", 0.6667, 0.3333, 0.3682], ["Ga", 0.8333, 0.6667, 0.3682], ["Ga", 0.8333, 0.1667, 0.3682], ["N", 0.1667, 0.6667, 0.3548], ["N", 0.3333, 1.0, 0.3548], ["N", 0.1667, 0.1667, 0.3548], ["N", 0.3333, 0.5, 0.3548], ["N", 0.5, 0.8333, 0.3548], ["N", 0.5, 0.3333, 0.3548], ["N", 0.6667, 0.6667, 0.3548], ["N", 0.8333, 1.0, 0.3548], ["N", 0.6667, 0.1667, 0.3548], ["N", 0.8333, 0.5, 0.3548], ["N", 0.0, 0.8333, 0.3548], ["N", 1.0, 0.3333, 0.3548], ["H", 0.3333, 1.0, 0.3336], ["H", 0.1667, 0.1667, 0.3336], ["H", 0.3333, 0.5, 0.3336], ["H", 0.5, 0.8333, 0.3336], ["H", 0.6667, 0.6667, 0.3336], ["H", 0.6667, 0.1667, 0.3336], ["H", 0.8333, 0.5, 0.3336], ["H", 0.0, 0.8333, 0.3336], ["H", 1.0, 0.3333, 0.3336], ["Ga", 0.0045, 0.4987, 0.0008], ["Ga", 0.1736, 0.8362, 0.998], ["Ga", 0.0116, 0.0091, 0.002], ["Ga", 0.1736, 0.3337, 0.9984], ["Ga", 0.3339, 0.6681, 0.001], ["Ga", 0.3357, 0.1631, 0.999], ["Ga", 0.5031, 0.4986, 0.0017], ["Ga", 0.67, 0.8328, 0.0005], ["Ga", 0.5023, 0.9997, 0.9998], ["Ga", 0.6716, 0.3338, 0.0006], ["Ga", 0.8388, 0.6724, 0.0012], ["Ga", 0.8415, 0.166, 0.9997], ["N", 0.168, 0.6674, 0.0134], ["N", 0.3359, 0.9999, 0.0142], ["N", 0.1774, 0.1748, 0.0146], ["N", 0.3372, 0.5018, 0.0131], ["N", 0.5037, 0.8317, 0.0135], ["N", 0.5047, 0.3326, 0.0132], ["N", 0.6691, 0.6664, 0.0133], ["N", 0.8366, 0.9972, 0.0136], ["N", 0.6736, 0.169, 0.0131], ["N", 0.8374, 0.5026, 0.0125], ["N", 0.0058, 0.8364, 0.0134], ["N", 0.0076, 0.3343, 0.0135], ["Ga", 0.1669, 0.6676, 0.0541], ["Ga", 0.3333, 0.9999, 0.0541], ["Ga", 0.1689, 0.1686, 0.0545], ["Ga", 0.3328, 0.4996, 0.0541], ["Ga", 0.5004, 0.8335, 0.0542], ["Ga", 0.4999, 0.3321, 0.0541], ["Ga", 0.667, 0.667, 0.0545], ["Ga", 0.8337, 0.9998, 0.0543], ["Ga", 0.6674, 0.1666, 0.0539], ["Ga", 0.8338, 0.5, 0.0541], ["Ga", 0.0019, 0.8341, 0.054], ["Ga", 0.0013, 0.3331, 0.054], ["N", 0.0, 0.5, 0.0675], ["N", 0.1667, 0.8333, 0.0675], ["N", 0.0, 0.0, 0.0675], ["N", 0.1667, 0.3333, 0.0675], ["N", 0.3333, 0.6667, 0.0675], ["N", 0.3333, 0.1667, 0.0675], ["N", 0.5, 0.5, 0.0675], ["N", 0.6667, 0.8333, 0.0675], ["N", 0.5, 0.0, 0.0675], ["N", 0.6667, 0.3333, 0.0675], ["N", 0.8333, 0.6667, 0.0675], ["N", 0.8333, 0.1667, 0.0675], ["Ga", 0.0, 0.5, 0.1082], ["Ga", 0.1667, 0.8333, 0.1082], ["Ga", 0.0, 0.0, 0.1082], ["Ga", 0.1667, 0.3333, 0.1082], ["Ga", 0.3333, 0.6667, 0.1082], ["Ga", 0.3333, 0.1667, 0.1082], ["Ga", 0.5, 0.5, 0.1082], ["Ga", 0.6667, 0.8333, 0.1082], ["Ga", 0.5, 0.0, 0.1082], ["Ga", 0.6667, 0.3333, 0.1082], ["Ga", 0.8333, 0.6667, 0.1082], ["Ga", 0.8333, 0.1667, 0.1082], ["N", 0.1667, 0.6667, 0.1216], ["N", 0.3333, 1.0, 0.1216], ["N", 0.1667, 0.1667, 0.1216], ["N", 0.3333, 0.5, 0.1216], ["N", 0.5, 0.8333, 0.1216], ["N", 0.5, 0.3333, 0.1216], ["N", 0.6667, 0.6667, 0.1216], ["N", 0.8333, 1.0, 0.1216], ["N", 0.6667, 0.1667, 0.1216], ["N", 0.8333, 0.5, 0.1216], ["N", 0.0, 0.8333, 0.1216], ["N", 1.0, 0.3333, 0.1216], ["Ga", 0.1667, 0.6667, 0.1624], ["Ga", 0.3333, 1.0, 0.1624], ["Ga", 0.1667, 0.1667, 0.1624], ["Ga", 0.3333, 0.5, 0.1624], ["Ga", 0.5, 0.8333, 0.1624], ["Ga", 0.5, 0.3333, 0.1624], ["Ga", 0.6667, 0.6667, 0.1624], ["Ga", 0.8333, 1.0, 0.1624], ["Ga", 0.6667, 0.1667, 0.1624], ["Ga", 0.8333, 0.5, 0.1624], ["Ga", 0.0, 0.8333, 0.1624], ["Ga", 1.0, 0.3333, 0.1624], ["N", 0.0, 0.5, 0.1757], ["N", 0.1667, 0.8333, 0.1757], ["N", 0.0, 0.0, 0.1757], ["N", 0.1667, 0.3333, 0.1757], ["N", 0.3333, 0.6667, 0.1757], ["N", 0.3333, 0.1667, 0.1757], ["N", 0.5, 0.5, 0.1757], ["N", 0.6667, 0.8333, 0.1757], ["N", 0.5, 0.0, 0.1757], ["N", 0.6667, 0.3333, 0.1757], ["N", 0.8333, 0.6667, 0.1757], ["N", 0.8333, 0.1667, 0.1757], ["Ga", 0.0, 0.5, 0.2165], ["Ga", 0.1667, 0.8333, 0.2165], ["Ga", 0.0, 0.0, 0.2165], ["Ga", 0.1667, 0.3333, 0.2165], ["Ga", 0.3333, 0.6667, 0.2165], ["Ga", 0.3333, 0.1667, 0.2165], ["Ga", 0.5, 0.5, 0.2165], ["Ga", 0.6667, 0.8333, 0.2165], ["Ga", 0.5, 0.0, 0.2165], ["Ga", 0.6667, 0.3333, 0.2165], ["Ga", 0.8333, 0.6667, 0.2165], ["Ga", 0.8333, 0.1667, 0.2165], ["N", 0.1667, 0.6667, 0.2298], ["N", 0.3333, 1.0, 0.2298], ["N", 0.1667, 0.1667, 0.2298], ["N", 0.3333, 0.5, 0.2298], ["N", 0.5, 0.8333, 0.2298], ["N", 0.5, 0.3333, 0.2298], ["N", 0.6667, 0.6667, 0.2298], ["N", 0.8333, 1.0, 0.2298], ["N", 0.6667, 0.1667, 0.2298], ["N", 0.8333, 0.5, 0.2298], ["N", 0.0, 0.8333, 0.2298], ["N", 1.0, 0.3333, 0.2298], ["H", 0.3333, 1.0, 0.2511], ["H", 0.1667, 0.1667, 0.2511], ["H", 0.3333, 0.5, 0.2511], ["H", 0.5, 0.8333, 0.2511], ["H", 0.6667, 0.6667, 0.2511], ["H", 0.6667, 0.1667, 0.2511], ["H", 0.8333, 0.5, 0.2511], ["H", 0.0, 0.8333, 0.2511], ["H", 1.0, 0.3333, 0.2511], ["O", 0.8403, 0.6859, 0.9618], ["O", 0.9669, 0.9761, 0.7496], ["Al", 0.3844, 0.6388, 0.8838], ["O", 0.6708, 0.8257, 0.959], ["Al", 0.1869, 0.4584, 0.7482], ["O", 0.8181, 0.3297, 0.6605], ["O", 0.6661, 0.7767, 0.7832], ["Mg", 0.8827, 0.8927, 0.7138], ["O", 0.5366, 0.4255, 0.7441], ["N", 0.2592, 0.0184, 0.6702], ["O", 0.9982, 0.4832, 0.9613], ["O", 0.6764, 0.3505, 0.6217], ["Al", 0.753, 0.955, 0.7935], ["O", 0.365, 0.9661, 0.8284], ["N", 0.1858, 0.9234, 0.7721], ["O", 0.144, 0.6418, 0.8161], ["Mg", 0.7343, 0.3177, 0.8563], ["O", 0.517, 0.5161, 0.6254], ["Al", 0.3252, 0.0212, 0.6353], ["N", 0.4847, 0.8349, 0.8747], ["Mg", 0.4139, 0.417, 0.8353], ["Mg", 0.2613, 0.8234, 0.7984], ["Mg", 0.1717, 0.0682, 0.7437], ["N", 0.9202, 0.8231, 0.6724], ["N", 0.5542, 0.4882, 0.8019], ["O", 0.4368, 0.6119, 0.9182], ["Al", 0.0628, 0.5166, 0.6959], ["Al", 0.53, 0.2614, 0.742], ["N", 0.8776, 0.909, 0.9236], ["Mg", 0.839, 0.52, 0.9422], ["N", 0.1714, 0.128, 0.9059], ["Mg", 0.5195, 0.7881, 0.7043], ["N", 0.0858, 0.103, 0.7], ["N", 0.8575, 0.1674, 0.9609], ["O", 0.9736, 0.8313, 0.875], ["N", 0.0121, 0.6111, 0.6727], ["O", 0.6865, 0.2773, 0.7281], ["Al", 0.2314, 0.5595, 0.8339], ["Mg", 0.7101, 0.3477, 0.6898], ["Mg", 0.6584, 0.3764, 0.7954], ["Al", 0.6909, 0.6703, 0.8091], ["O", 0.4941, 0.3371, 0.9124], ["N", 0.66, 0.8132, 0.629], ["O", 0.3138, 0.676, 0.623], ["Al", 0.5384, 0.002, 0.8934], ["N", 0.0239, 0.0087, 0.6286], ["Al", 0.7511, 0.7394, 0.937], ["O", 0.056, 0.3243, 0.7699], ["N", 0.4997, 0.9934, 0.9615], ["Al", 0.9997, 0.9813, 0.8948], ["Mg", 0.1375, 0.6603, 0.9406], ["O", 0.4953, 0.0411, 0.6247], ["O", 0.3449, 0.3446, 0.6682], ["Al", 0.4257, 0.424, 0.7726], ["Al", 0.3462, 0.9933, 0.9472], ["O", 0.2094, 0.3849, 0.8305], ["Mg", 0.8726, 0.1748, 0.8922], ["Mg", 0.5444, 0.5141, 0.897], ["O", 0.7352, 0.6175, 0.9107], ["Mg", 0.9015, 0.8803, 0.8414], ["Al", 0.2867, 0.4517, 0.6846], ["Mg", 0.3131, 0.1112, 0.7977], ["O", 0.3543, 0.5368, 0.765], ["O", 0.4056, 0.6298, 0.6808], ["O", 0.8792, 0.2714, 0.8586], ["Mg", 0.2019, 0.2148, 0.6372], ["Mg", 0.991, 0.902, 0.7844], ["O", 0.7302, 0.5214, 0.672], ["O", 0.328, 0.6528, 0.9614], ["O", 0.867, 0.6704, 0.725], ["N", 0.0978, 0.3894, 0.6782], ["O", 0.49, 0.4821, 0.9618], ["Al", 0.7965, 0.0032, 0.9397], ["N", 0.0802, 0.5352, 0.734], ["Mg", 0.9336, 0.1267, 0.7588], ["Mg", 0.6749, 0.1604, 0.9469], ["Mg", 0.3689, 0.1573, 0.8946], ["Mg", 0.5704, 0.058, 0.797], ["Al", 0.5024, 0.3311, 0.9481], ["Al", 0.8528, 0.4989, 0.642], ["Al", 0.5631, 0.8136, 0.8425], ["Al", 0.0514, 0.2472, 0.704], ["Mg", 0.9422, 0.5922, 0.8196], ["O", 0.1716, 0.852, 0.6227], ["N", 0.9403, 0.0461, 0.8055], ["Al", 0.8877, 0.6521, 0.8865], ["O", 0.6939, 0.7643, 0.8398], ["Mg", 0.5072, 0.3495, 0.644], ["N", 0.185, 0.3428, 0.9567], ["N", 0.8609, 0.5264, 0.8594], ["Mg", 0.498, 0.8239, 0.9437], ["Mg", 0.8292, 0.9935, 0.6349], ["O", 0.1321, 0.3211, 0.6209], ["Al", 0.9914, 0.8257, 0.6345], ["O", 0.4454, 0.5358, 0.8671], ["O", 0.2286, 0.3741, 0.7204], ["O", 0.3761, 0.1347, 0.7242], ["O", 0.7357, 0.0718, 0.7699], ["N", 0.3469, 0.1664, 0.9588], ["O", 0.3786, 0.9862, 0.9103], ["N", 0.1801, 0.8405, 0.9587], ["Al", 0.6653, 0.1989, 0.6396], ["Al", 0.8939, 0.6625, 0.6881], ["O", 0.552, 0.2063, 0.6681], ["Al", 0.0815, 0.987, 0.6735], ["N", 0.692, 0.0439, 0.9146], ["O", 0.3479, 0.1817, 0.6209], ["Mg", 0.3716, 0.9618, 0.7491], ["Al", 0.4619, 0.1382, 0.8431], ["Mg", 0.4285, 0.0453, 0.6911], ["O", 0.5007, 0.9533, 0.7152], ["Mg", 0.1504, 0.6661, 0.6389], ["Mg", 0.2963, 0.8069, 0.8587], ["Mg", 0.9022, 0.3635, 0.7542], ["N", 0.3398, 0.2042, 0.8453], ["O", 0.8795, 0.7366, 0.8089], ["O", 0.9843, 0.6241, 0.9138], ["Mg", 0.987, 0.6415, 0.7525], ["O", 0.2782, 0.2479, 0.7769], ["Mg", 0.9872, 0.3353, 0.6414], ["O", 0.6789, 0.788, 0.7183], ["Mg", 0.1767, 0.218, 0.8651], ["O", 0.668, 0.3447, 0.9591], ["O", 0.5028, 0.1737, 0.7739], ["O", 0.8962, 0.1968, 0.7233], ["Mg", 0.3005, 0.1975, 0.694], ["O", 0.9921, 0.3478, 0.9119], ["O", 0.0542, 0.0387, 0.965], ["O", 0.5543, 0.1504, 0.8741], ["N", 0.8621, 0.6559, 0.6224], ["Mg", 0.8661, 0.1219, 0.8371], ["Mg", 0.127, 0.254, 0.7998], ["O", 0.4107, 0.6899, 0.8228], ["O", 0.6183, 0.2302, 0.8226], ["O", 0.4313, 0.8744, 0.7765], ["Al", 0.1865, 0.173, 0.9438], ["Al", 0.3499, 0.5108, 0.9483], ["Mg", 0.6901, 0.0933, 0.7304], ["Mg", 0.7073, 0.6642, 0.6432], ["Mg", 0.4623, 0.6646, 0.6401], ["Al", 0.0095, 0.3306, 0.9472], ["O", 0.8003, 0.1548, 0.6244], ["O", 0.958, 0.0684, 0.8673], ["O", 0.8572, 0.4822, 0.7803], ["O", 0.9924, 0.4954, 0.621], ["Mg", 0.4612, 0.719, 0.7831], ["N", 0.2122, 0.5998, 0.8708], ["Mg", 0.6737, 0.6259, 0.7346], ["Mg", 0.0057, 0.4748, 0.8806], ["Mg", 0.0205, 0.8658, 0.9477], ["O", 0.662, 0.9763, 0.8227]]}, "structure_after_r2scan": {"lattice_angstrom": [[9.567, 5.524, 0.0], [-9.567, 5.524, 0.0], [0.0, 0.0, 47.991]], "sites_fractional": [["Ga", 0.9938, 0.4971, 0.5825], ["Ga", 0.1613, 0.8334, 0.5823], ["Ga", 0.002, 0.0045, 0.5861], ["Ga", 0.1617, 0.3353, 0.5842], ["Ga", 0.3262, 0.6681, 0.5852], ["Ga", 0.3322, 0.1698, 0.5824], ["Ga", 0.4998, 0.503, 0.5859], ["Ga", 0.6584, 0.8236, 0.5894], ["Ga", 0.499, 0.0009, 0.5854], ["Ga", 0.6655, 0.3375, 0.5826], ["Ga", 0.8342, 0.6643, 0.5847], ["Ga", 0.8264, 0.1643, 0.5841], ["N", 0.161, 0.6664, 0.5707], ["N", 0.3322, 0.0003, 0.5714], ["N", 0.166, 0.1694, 0.5707], ["N", 0.3322, 0.5028, 0.5721], ["N", 0.4978, 0.8342, 0.5727], ["N", 0.4983, 0.3366, 0.571], ["N", 0.6662, 0.6659, 0.5717], ["N", 0.8282, 0.9968, 0.5731], ["N", 0.6619, 0.1671, 0.5711], ["N", 0.8306, 0.4989, 0.5694], ["N", 0.9977, 0.8365, 0.5706], ["N", 0.993, 0.3301, 0.5704], ["Ga", 0.1665, 0.6666, 0.5302], ["Ga", 0.3338, 0.0, 0.5304], ["Ga", 0.1656, 0.1665, 0.5304], ["Ga", 0.3337, 0.5004, 0.5312], ["Ga", 0.5008, 0.8336, 0.5316], ["Ga", 0.5, 0.3349, 0.5303], ["Ga", 0.6667, 0.6672, 0.5313], ["Ga", 0.8321, 0.9983, 0.5318], ["Ga", 0.6662, 0.1665, 0.5304], ["Ga", 0.8332, 0.5006, 0.5297], ["Ga", 0.999, 0.8339, 0.5304], ["Ga", 0.999, 0.3325, 0.5302], ["N", 0.0, 0.5, 0.5172], ["N", 0.1667, 0.8333, 0.5172], ["N", 0.0, 0.0, 0.5172], ["N", 0.1667, 0.3333, 0.5172], ["N", 0.3333, 0.6667, 0.5172], ["N", 0.3333, 0.1667, 0.5172], ["N", 0.5, 0.5, 0.5172], ["N", 0.6667, 0.8333, 0.5172], ["N", 0.5, 0.0, 0.5172], ["N", 0.6667, 0.3333, 0.5172], ["N", 0.8333, 0.6667, 0.5172], ["N", 0.8333, 0.1667, 0.5172], ["Ga", 0.0, 0.5, 0.4764], ["Ga", 0.1667, 0.8333, 0.4764], ["Ga", 0.0, 0.0, 0.4764], ["Ga", 0.1667, 0.3333, 0.4764], ["Ga", 0.3333, 0.6667, 0.4764], ["Ga", 0.3333, 0.1667, 0.4764], ["Ga", 0.5, 0.5, 0.4764], ["Ga", 0.6667, 0.8333, 0.4764], ["Ga", 0.5, 0.0, 0.4764], ["Ga", 0.6667, 0.3333, 0.4764], ["Ga", 0.8333, 0.6667, 0.4764], ["Ga", 0.8333, 0.1667, 0.4764], ["N", 0.1667, 0.6667, 0.4631], ["N", 0.3333, 1.0, 0.4631], ["N", 0.1667, 0.1667, 0.4631], ["N", 0.3333, 0.5, 0.4631], ["N", 0.5, 0.8333, 0.4631], ["N", 0.5, 0.3333, 0.4631], ["N", 0.6667, 0.6667, 0.4631], ["N", 0.8333, 1.0, 0.4631], ["N", 0.6667, 0.1667, 0.4631], ["N", 0.8333, 0.5, 0.4631], ["N", 0.0, 0.8333, 0.4631], ["N", 1.0, 0.3333, 0.4631], ["Ga", 0.1667, 0.6667, 0.4223], ["Ga", 0.3333, 1.0, 0.4223], ["Ga", 0.1667, 0.1667, 0.4223], ["Ga", 0.3333, 0.5, 0.4223], ["Ga", 0.5, 0.8333, 0.4223], ["Ga", 0.5, 0.3333, 0.4223], ["Ga", 0.6667, 0.6667, 0.4223], ["Ga", 0.8333, 1.0, 0.4223], ["Ga", 0.6667, 0.1667, 0.4223], ["Ga", 0.8333, 0.5, 0.4223], ["Ga", 0.0, 0.8333, 0.4223], ["Ga", 1.0, 0.3333, 0.4223], ["N", 0.0, 0.5, 0.409], ["N", 0.1667, 0.8333, 0.409], ["N", 0.0, 0.0, 0.409], ["N", 0.1667, 0.3333, 0.409], ["N", 0.3333, 0.6667, 0.409], ["N", 0.3333, 0.1667, 0.409], ["N", 0.5, 0.5, 0.409], ["N", 0.6667, 0.8333, 0.409], ["N", 0.5, 0.0, 0.409], ["N", 0.6667, 0.3333, 0.409], ["N", 0.8333, 0.6667, 0.409], ["N", 0.8333, 0.1667, 0.409], ["Ga", 0.0, 0.5, 0.3682], ["Ga", 0.1667, 0.8333, 0.3682], ["Ga", 0.0, 0.0, 0.3682], ["Ga", 0.1667, 0.3333, 0.3682], ["Ga", 0.3333, 0.6667, 0.3682], ["Ga", 0.3333, 0.1667, 0.3682], ["Ga", 0.5, 0.5, 0.3682], ["Ga", 0.6667, 0.8333, 0.3682], ["Ga", 0.5, 0.0, 0.3682], ["Ga", 0.6667, 0.3333, 0.3682], ["Ga", 0.8333, 0.6667, 0.3682], ["Ga", 0.8333, 0.1667, 0.3682], ["N", 0.1667, 0.6667, 0.3548], ["N", 0.3333, 1.0, 0.3548], ["N", 0.1667, 0.1667, 0.3548], ["N", 0.3333, 0.5, 0.3548], ["N", 0.5, 0.8333, 0.3548], ["N", 0.5, 0.3333, 0.3548], ["N", 0.6667, 0.6667, 0.3548], ["N", 0.8333, 1.0, 0.3548], ["N", 0.6667, 0.1667, 0.3548], ["N", 0.8333, 0.5, 0.3548], ["N", 0.0, 0.8333, 0.3548], ["N", 1.0, 0.3333, 0.3548], ["H", 0.3333, 1.0, 0.3336], ["H", 0.1667, 0.1667, 0.3336], ["H", 0.3333, 0.5, 0.3336], ["H", 0.5, 0.8333, 0.3336], ["H", 0.6667, 0.6667, 0.3336], ["H", 0.6667, 0.1667, 0.3336], ["H", 0.8333, 0.5, 0.3336], ["H", 0.0, 0.8333, 0.3336], ["H", 1.0, 0.3333, 0.3336], ["Ga", 0.003, 0.4972, 0.0006], ["Ga", 0.1709, 0.834, 0.9981], ["Ga", 0.0097, 0.0071, 0.0019], ["Ga", 0.1713, 0.3319, 0.9982], ["Ga", 0.3327, 0.6669, 0.0009], ["Ga", 0.3336, 0.161, 0.999], ["Ga", 0.5012, 0.4969, 0.0017], ["Ga", 0.6679, 0.8311, 0.0003], ["Ga", 0.5004, 0.9981, 1.0], ["Ga", 0.67, 0.3324, 0.0004], ["Ga", 0.8369, 0.671, 0.0012], ["Ga", 0.8394, 0.1637, 0.9995], ["N", 0.1667, 0.6655, 0.0134], ["N", 0.334, 0.9985, 0.0143], ["N", 0.1756, 0.1733, 0.0145], ["N", 0.3355, 0.5, 0.0131], ["N", 0.5025, 0.8302, 0.0136], ["N", 0.5031, 0.3311, 0.0132], ["N", 0.6672, 0.6649, 0.0132], ["N", 0.8349, 0.9953, 0.0135], ["N", 0.6724, 0.1681, 0.0131], ["N", 0.8361, 0.5014, 0.0125], ["N", 0.0037, 0.8348, 0.0135], ["N", 0.0057, 0.3326, 0.0134], ["Ga", 0.1667, 0.6673, 0.054], ["Ga", 0.333, 0.9998, 0.054], ["Ga", 0.1687, 0.1686, 0.0544], ["Ga", 0.3325, 0.4994, 0.054], ["Ga", 0.5003, 0.8332, 0.0541], ["Ga", 0.4997, 0.3319, 0.054], ["Ga", 0.6667, 0.6669, 0.0543], ["Ga", 0.8335, 0.9995, 0.0541], ["Ga", 0.6673, 0.1666, 0.0538], ["Ga", 0.8337, 0.4999, 0.054], ["Ga", 0.0016, 0.834, 0.054], ["Ga", 0.0012, 0.333, 0.0539], ["N", 0.0, 0.5, 0.0675], ["N", 0.1667, 0.8333, 0.0675], ["N", 0.0, 0.0, 0.0675], ["N", 0.1667, 0.3333, 0.0675], ["N", 0.3333, 0.6667, 0.0675], ["N", 0.3333, 0.1667, 0.0675], ["N", 0.5, 0.5, 0.0675], ["N", 0.6667, 0.8333, 0.0675], ["N", 0.5, 0.0, 0.0675], ["N", 0.6667, 0.3333, 0.0675], ["N", 0.8333, 0.6667, 0.0675], ["N", 0.8333, 0.1667, 0.0675], ["Ga", 0.0, 0.5, 0.1082], ["Ga", 0.1667, 0.8333, 0.1082], ["Ga", 0.0, 0.0, 0.1082], ["Ga", 0.1667, 0.3333, 0.1082], ["Ga", 0.3333, 0.6667, 0.1082], ["Ga", 0.3333, 0.1667, 0.1082], ["Ga", 0.5, 0.5, 0.1082], ["Ga", 0.6667, 0.8333, 0.1082], ["Ga", 0.5, 0.0, 0.1082], ["Ga", 0.6667, 0.3333, 0.1082], ["Ga", 0.8333, 0.6667, 0.1082], ["Ga", 0.8333, 0.1667, 0.1082], ["N", 0.1667, 0.6667, 0.1216], ["N", 0.3333, 1.0, 0.1216], ["N", 0.1667, 0.1667, 0.1216], ["N", 0.3333, 0.5, 0.1216], ["N", 0.5, 0.8333, 0.1216], ["N", 0.5, 0.3333, 0.1216], ["N", 0.6667, 0.6667, 0.1216], ["N", 0.8333, 1.0, 0.1216], ["N", 0.6667, 0.1667, 0.1216], ["N", 0.8333, 0.5, 0.1216], ["N", 0.0, 0.8333, 0.1216], ["N", 1.0, 0.3333, 0.1216], ["Ga", 0.1667, 0.6667, 0.1624], ["Ga", 0.3333, 1.0, 0.1624], ["Ga", 0.1667, 0.1667, 0.1624], ["Ga", 0.3333, 0.5, 0.1624], ["Ga", 0.5, 0.8333, 0.1624], ["Ga", 0.5, 0.3333, 0.1624], ["Ga", 0.6667, 0.6667, 0.1624], ["Ga", 0.8333, 1.0, 0.1624], ["Ga", 0.6667, 0.1667, 0.1624], ["Ga", 0.8333, 0.5, 0.1624], ["Ga", 0.0, 0.8333, 0.1624], ["Ga", 1.0, 0.3333, 0.1624], ["N", 0.0, 0.5, 0.1757], ["N", 0.1667, 0.8333, 0.1757], ["N", 0.0, 0.0, 0.1757], ["N", 0.1667, 0.3333, 0.1757], ["N", 0.3333, 0.6667, 0.1757], ["N", 0.3333, 0.1667, 0.1757], ["N", 0.5, 0.5, 0.1757], ["N", 0.6667, 0.8333, 0.1757], ["N", 0.5, 0.0, 0.1757], ["N", 0.6667, 0.3333, 0.1757], ["N", 0.8333, 0.6667, 0.1757], ["N", 0.8333, 0.1667, 0.1757], ["Ga", 0.0, 0.5, 0.2165], ["Ga", 0.1667, 0.8333, 0.2165], ["Ga", 0.0, 0.0, 0.2165], ["Ga", 0.1667, 0.3333, 0.2165], ["Ga", 0.3333, 0.6667, 0.2165], ["Ga", 0.3333, 0.1667, 0.2165], ["Ga", 0.5, 0.5, 0.2165], ["Ga", 0.6667, 0.8333, 0.2165], ["Ga", 0.5, 0.0, 0.2165], ["Ga", 0.6667, 0.3333, 0.2165], ["Ga", 0.8333, 0.6667, 0.2165], ["Ga", 0.8333, 0.1667, 0.2165], ["N", 0.1667, 0.6667, 0.2298], ["N", 0.3333, 1.0, 0.2298], ["N", 0.1667, 0.1667, 0.2298], ["N", 0.3333, 0.5, 0.2298], ["N", 0.5, 0.8333, 0.2298], ["N", 0.5, 0.3333, 0.2298], ["N", 0.6667, 0.6667, 0.2298], ["N", 0.8333, 1.0, 0.2298], ["N", 0.6667, 0.1667, 0.2298], ["N", 0.8333, 0.5, 0.2298], ["N", 0.0, 0.8333, 0.2298], ["N", 1.0, 0.3333, 0.2298], ["H", 0.3333, 1.0, 0.2511], ["H", 0.1667, 0.1667, 0.2511], ["H", 0.3333, 0.5, 0.2511], ["H", 0.5, 0.8333, 0.2511], ["H", 0.6667, 0.6667, 0.2511], ["H", 0.6667, 0.1667, 0.2511], ["H", 0.8333, 0.5, 0.2511], ["H", 0.0, 0.8333, 0.2511], ["H", 1.0, 0.3333, 0.2511], ["O", 0.836, 0.6826, 0.9619], ["O", 0.956, 0.9526, 0.7495], ["Al", 0.3747, 0.6271, 0.8835], ["O", 0.6656, 0.8206, 0.9591], ["Al", 0.1713, 0.4398, 0.7478], ["O", 0.8119, 0.3232, 0.6608], ["O", 0.653, 0.7689, 0.7832], ["Mg", 0.8696, 0.913, 0.7125], ["O", 0.528, 0.4126, 0.7427], ["N", 0.266, 0.9956, 0.6713], ["O", 0.9953, 0.4801, 0.9613], ["O", 0.6725, 0.3469, 0.6216], ["Al", 0.7433, 0.9457, 0.7939], ["O", 0.3553, 0.9526, 0.83], ["N", 0.1857, 0.9245, 0.7733], ["O", 0.1311, 0.6289, 0.8152], ["Mg", 0.7227, 0.3065, 0.8571], ["O", 0.5101, 0.5081, 0.625], ["Al", 0.3226, 0.011, 0.6356], ["N", 0.4768, 0.8239, 0.8751], ["Mg", 0.403, 0.4088, 0.8341], ["Mg", 0.252, 0.8165, 0.799], ["Mg", 0.1662, 0.0618, 0.7446], ["N", 0.9259, 0.8202, 0.6744], ["N", 0.5423, 0.4792, 0.8007], ["O", 0.4296, 0.6026, 0.9179], ["Al", 0.044, 0.4896, 0.6956], ["Al", 0.5336, 0.2536, 0.7425], ["N", 0.8718, 0.9037, 0.9235], ["Mg", 0.8343, 0.5173, 0.942], ["N", 0.1658, 0.1189, 0.906], ["Mg", 0.5065, 0.7676, 0.7044], ["N", 0.1068, 0.0923, 0.703], ["N", 0.8532, 0.1624, 0.9607], ["O", 0.9647, 0.8238, 0.8747], ["N", 0.0035, 0.5964, 0.6733], ["O", 0.6893, 0.2634, 0.7288], ["Al", 0.2195, 0.5499, 0.8334], ["Mg", 0.7066, 0.3436, 0.6905], ["Mg", 0.6425, 0.3634, 0.7967], ["Al", 0.6788, 0.6602, 0.8083], ["O", 0.4891, 0.3306, 0.9124], ["N", 0.6512, 0.8047, 0.6291], ["O", 0.3058, 0.6719, 0.623], ["Al", 0.5303, 0.9916, 0.8933], ["N", 0.0081, 0.0024, 0.626], ["Al", 0.7461, 0.7346, 0.937], ["O", 0.0393, 0.3, 0.7685], ["N", 0.4967, 0.9898, 0.9618], ["Al", 0.9927, 0.9741, 0.8944], ["Mg", 0.1329, 0.6569, 0.9401], ["O", 0.4944, 0.0392, 0.6245], ["O", 0.3372, 0.3302, 0.6682], ["Al", 0.4153, 0.4138, 0.7711], ["Al", 0.342, 0.9876, 0.9477], ["O", 0.1977, 0.3759, 0.8295], ["Mg", 0.866, 0.1668, 0.892], ["Mg", 0.5392, 0.507, 0.8964], ["O", 0.7289, 0.6112, 0.9111], ["Mg", 0.8893, 0.868, 0.8409], ["Al", 0.275, 0.4341, 0.6845], ["Mg", 0.3065, 0.1084, 0.7979], ["O", 0.3397, 0.5249, 0.7646], ["O", 0.3908, 0.6127, 0.6803], ["O", 0.8691, 0.2621, 0.8585], ["Mg", 0.1823, 0.1946, 0.6383], ["Mg", 0.9858, 0.8879, 0.7845], ["O", 0.7233, 0.5152, 0.6711], ["O", 0.3273, 0.6499, 0.9616], ["O", 0.8482, 0.6304, 0.7247], ["N", 0.0831, 0.3626, 0.6785], ["O", 0.4858, 0.4777, 0.9618], ["Al", 0.7904, 0.9974, 0.9395], ["N", 0.0553, 0.5042, 0.7338], ["Mg", 0.9239, 0.1029, 0.7585], ["Mg", 0.6705, 0.1562, 0.9465], ["Mg", 0.3638, 0.1481, 0.8954], ["Mg", 0.5619, 0.0496, 0.7978], ["Al", 0.4985, 0.3276, 0.948], ["Al", 0.8478, 0.4943, 0.6422], ["Al", 0.5532, 0.8044, 0.8424], ["Al", 0.0499, 0.2218, 0.704], ["Mg", 0.9293, 0.5794, 0.8201], ["O", 0.1663, 0.8496, 0.6226], ["N", 0.9308, 0.033, 0.8054], ["Al", 0.8802, 0.6455, 0.8865], ["O", 0.6819, 0.7529, 0.8394], ["Mg", 0.498, 0.3415, 0.6435], ["N", 0.1807, 0.3388, 0.9565], ["N", 0.848, 0.5157, 0.8601], ["Mg", 0.4938, 0.8207, 0.9432], ["Mg", 0.82, 0.9878, 0.6344], ["O", 0.132, 0.3175, 0.6213], ["Al", 0.9862, 0.8316, 0.6356], ["O", 0.4328, 0.521, 0.8671], ["O", 0.2201, 0.362, 0.7205], ["O", 0.3863, 0.1225, 0.7243], ["O", 0.7335, 0.0695, 0.7701], ["N", 0.3436, 0.1624, 0.9588], ["O", 0.3712, 0.9739, 0.9111], ["N", 0.1754, 0.8357, 0.959], ["Al", 0.661, 0.196, 0.6397], ["Al", 0.8853, 0.6499, 0.6885], ["O", 0.5469, 0.2029, 0.6687], ["Al", 0.0977, 0.9544, 0.6827], ["N", 0.6849, 0.0371, 0.9146], ["O", 0.3368, 0.1696, 0.6218], ["Mg", 0.3654, 0.9568, 0.75], ["Al", 0.4498, 0.1262, 0.8435], ["Mg", 0.4374, 0.0342, 0.6914], ["O", 0.4983, 0.9355, 0.7153], ["Mg", 0.1419, 0.6622, 0.6393], ["Mg", 0.2889, 0.7978, 0.8594], ["Mg", 0.8819, 0.3407, 0.7587], ["N", 0.3303, 0.1955, 0.8434], ["O", 0.8668, 0.7228, 0.8084], ["O", 0.9793, 0.6225, 0.9139], ["Mg", 0.9652, 0.6098, 0.7523], ["O", 0.2682, 0.2389, 0.7758], ["Mg", 0.981, 0.327, 0.6409], ["O", 0.6709, 0.7725, 0.7165], ["Mg", 0.1723, 0.2095, 0.8646], ["O", 0.6645, 0.3425, 0.9592], ["O", 0.5014, 0.1721, 0.775], ["O", 0.8773, 0.1233, 0.7181], ["Mg", 0.3161, 0.1896, 0.6938], ["O", 0.9811, 0.3401, 0.912], ["O", 0.0518, 0.0343, 0.965], ["O", 0.5402, 0.14, 0.875], ["N", 0.8624, 0.657, 0.6231], ["Mg", 0.8596, 0.1139, 0.837], ["Mg", 0.116, 0.2402, 0.7995], ["O", 0.3998, 0.6807, 0.8229], ["O", 0.6073, 0.2181, 0.8237], ["O", 0.4247, 0.8682, 0.7771], ["Al", 0.1823, 0.1682, 0.9436], ["Al", 0.3461, 0.507, 0.9483], ["Mg", 0.6843, 0.072, 0.73], ["Mg", 0.6975, 0.6532, 0.6422], ["Mg", 0.4513, 0.6535, 0.64], ["Al", 0.0041, 0.3265, 0.9471], ["O", 0.7946, 0.151, 0.6239], ["O", 0.9519, 0.0632, 0.8675], ["O", 0.8417, 0.4638, 0.7823], ["O", 0.9859, 0.489, 0.621], ["Mg", 0.4478, 0.7076, 0.783], ["N", 0.2029, 0.5898, 0.8705], ["Mg", 0.6697, 0.6149, 0.7336], ["Mg", 0.9962, 0.4653, 0.88], ["Mg", 0.0171, 0.8628, 0.9471], ["O", 0.6537, 0.9683, 0.823]]}, "definitions": "The barrier for holes is the channel's valence edge less the insulator's, and that for electrons is the insulator's conduction edge less the channel's. By our own rule, the glass's valence edge passes over one filled level for every 20 anions, which in oxides usually puts it 0.2 to 0.7 eV under the highest, and with nitrogen can put it further. Its conduction edge passes over up to as many empty levels that are spread over fewer than ten atoms.", "run_times": ["r²SCAN and HSE06 on the channel's crystal (4 atoms): 11 s on 16 vCPUs (Intel Xeon).", "melt, quench and vibrations of the glass with PET-MAD, 6 runs (133 atoms): 1,603 to 4,838 s each on 4 vCPUs (AMD EPYC, Intel Xeon).", "r²SCAN relaxation of the glass in the DFT code, 6 runs (133 atoms): 153 to 515 s each on 16 vCPUs (Intel Xeon).", "levels of the glass in the DFT code, once with HSE06 and twice with dielectric-dependent PBE0, 6 runs (133 atoms): 308 to 2,222 s each on 16 vCPUs (Intel Xeon).", "melt and quench of the insulator on the channel with PET-MAD, 10 runs (319 atoms): 1,259 to 1,819 s each on 16 vCPUs (AMD EPYC, Intel Xeon).", "r²SCAN relaxation of the stack in the DFT code, 10 runs (409 atoms): 436 to 784 s each on 16 vCPUs (Intel Xeon)."]}